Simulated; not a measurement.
{"formula": "HgZnS2", "space_group": "I-42d", "property": "electronic permittivity and Born charges", "method": {"name": "HSE06 perturbation theory, with the ions held, on the structure from r²SCAN", "program": "dft", "known_error": "In our tests of HSE06 on 19 crystals without moments, the electronic permittivity was typically 2% from the measured one, and at worst 35% too low."}, "notes": ["The indices and the reflectance, at normal incidence, hold well below the gap and above the vibrations, and the polarisability is by Clausius and Mossotti's relation. A single permittivity is a mean over directions, and the single index and the reflectance follow from the mean electronic permittivity. The principal indices are listed lowest first, and the birefringence is their spread.", "Tensors have x along a and y in the plane of a and b, and a Born tensor is that of the atom at its site's listed position, with a row for each direction of the field.", "The structure's stability wasn't tested in HSE06.", "The values leave out spin–orbit coupling."], "caution": "Some of these results are doubtful; see the notes after them.", "values": {"electronic_permittivity": 6.34, "refractive_index": 2.52, "principal_refractive_indices": [2.494, 2.529, 2.529], "birefringence": 0.035, "reflectance_below_the_gap": 0.186, "electronic_polarisability_Å3_per_formula_unit": 13.8, "electronic_permittivity_tensor": [[6.39, 0, 0], [0, 6.39, 0], [0, 0, 6.22]], "born_charges_e": [{"site": "Hg", "mean": 2.59, "tensor": [[2.59, -0.22, 0], [0.22, 2.59, 0], [0, 0, 2.58]]}, {"site": "Zn", "mean": 2.1, "tensor": [[2.11, 0.23, 0], [-0.23, 2.11, 0], [0, 0, 2.08]]}, {"site": "S", "mean": -2.34, "tensor": [[-2.35, 0, 0], [0, -2.35, 0.07], [0, -0.01, -2.33]]}]}, "structure": {"cell": {"a": 5.684, "c": 11.142}, "sites": [["Hg", "4a", 0, 0, 0], ["Zn", "4b", 0, 0, 0.5], ["S", "8d", 0.2844, 0.25, 0.125]], "relaxed_in": "r²SCAN", "starting_structure": "a calculated one from the Alexandria database"}, "ground_state": {"method": "r²SCAN", "program": "dft", "energy_above_hull_meV_per_atom": 22, "magnetic_order": "none"}, "notes_on_the_results": {"notes": ["Those differ slightly, which adds to the error of any difference between the runs, and can by itself fail a check.", "The field's k-mesh was a little too coarse. So HSE06's response is corrected by two thirds of the change that r²SCAN shows from that mesh to a converged one, since HSE06's electronic permittivity changed by about that share in our tests. Uncorrected, the mean electronic permittivity is 6.17.", "Where the gap without exact exchange is narrow or closed, as it is here, HSE06's electronic permittivity can be far off.", "The remaining notes are on the crystal's structure and ground state.", "Without spin–orbit coupling, a narrow gap in r²SCAN of a compound of Sb, Te, Hg or Tl can be too wide as well as too narrow."]}, "run_times": {"this_property": ["HSE06 single point (8 atoms, 75 k-points): 18 s on 16 vCPUs (AMD EPYC).", "HSE06 DFPT permittivity and Born charges with their ground state (8 atoms, 75 k-points): 8.7 min on 32 vCPUs (AMD EPYC).", "r²SCAN DFPT permittivity and Born charges with their ground state (8 atoms, 75 k-points): 3.1 min on 4 vCPUs (Intel Xeon).", "r²SCAN DFPT permittivity and Born charges with their ground state (8 atoms, 147 k-points, 8×8×8 k-mesh for the density and further k-points of its own for the field's response): 31 s on 16 vCPUs (AMD EPYC).", "Together these used 5.0 vCPU-hours."]}}